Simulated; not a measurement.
{"formula": "C8H8N2OS", "space_group": "P-1", "property": "effective masses", "method": {"name": "r²SCAN+rVV10 without spin–orbit coupling or phonons, as the bare bands' conductivity masses, averaged over each edge's carriers at 300 K", "program": "The DFT code and BoltzTraP2 26.3.1", "known_error": "We have no test on crystals of molecules or on bands as narrow as its electrons', whose masses depend strongly on the functional, and whose real carriers often hop as small polarons."}, "notes": ["A carrier's mass is the harmonic mean over directions.", "The distance to the next band is the least at one k-point, among the states within 0.1 eV of the edge.", "Coordinates of k are in the reciprocal axes of the conventional cell.", "The remaining notes are on the crystal's structure and ground state.", "In a crystal of molecules, the gap in r²SCAN+rVV10 was typically 35 to 45% narrower than by G₀W₀ in our tests."], "values": {"electron_mass_mₑ": 4.9, "electron_masses_by_direction_mₑ": {"at 7° from b": 2.0, "at 21° from the normal to the bc plane": 15, "at 10° from the normal to the ab plane": 24}, "electron_density_of_states_mass_mₑ": 9.4, "effective_density_of_conduction_states_at_300_K_per_cm3": 7.2e+20, "conduction_bottom_at": "near k = (−0.25, 0.4, 0.06)", "distance_to_the_next_conduction_band_eV": 0.13, "hole_mass_mₑ": 2.7, "hole_masses_by_direction_mₑ": {"at 4° from [111]": 1.4, "at 11° from [11−1]": 3.5, "at 19° from [1−10]": 10}, "hole_density_of_states_mass_mₑ": 4.2, "effective_density_of_valence_states_at_300_K_per_cm3": 2.1e+20, "valence_top_at": "near k = (−0.29, 0.33, 0.46)", "distance_to_the_next_valence_band_eV": 0.22}, "structure": {"cell": {"a": 7.246, "b": 7.636, "c": 8.754, "alpha": 90.73, "beta": 113.96, "gamma": 118.96}, "sites": [["C", "2i", 0.0953, 0.0773, 0.2561], ["C", "2i", 0.1139, 0.7373, 0.1705], ["C", "2i", 0.1122, 0.2621, 0.2995], ["C", "2i", 0.1888, 0.9931, 0.3845], ["C", "2i", 0.2236, 0.3588, 0.4734], ["C", "2i", 0.2959, 0.0862, 0.5602], ["C", "2i", 0.3093, 0.2692, 0.6009], ["C", "2i", 0.3697, 0.5605, 0.7341], ["H", "2i", 0.0012, -0.0044, 0.1211], ["H", "2i", 0.0766, 0.3296, 0.9161], ["H", "2i", 0.0303, 0.3212, 0.1996], ["H", "2i", 0.1548, 0.6177, 0.1712], ["H", "2i", 0.2226, 0.8628, 0.1278], ["H", "2i", 0.2348, 0.6437, 0.5053], ["H", "2i", 0.3586, 0.0145, 0.658], ["H", "2i", 0.4568, 0.3657, 0.8766], ["O", "2i", 0.1741, 0.8109, 0.3451], ["N", "2i", 0.2661, 0.538, 0.5606], ["N", "2i", 0.3973, 0.3973, 0.7582], ["S", "2i", 0.4464, 0.7524, 0.8885]], "relaxed_in": "r²SCAN+rVV10", "starting_structure": "a measured one from the Crystallography Open Database"}, "ground_state": {"method": "r²SCAN+rVV10", "program": "dft", "energy_above_hull_meV_per_atom": 188, "magnetic_order": "none"}, "run_times": {"this_property": ["r²SCAN+rVV10 single point with band energies, 6 runs (40 atoms, 36 k-points): from 6 s (bands at 2 k-points) to 21 s (bands at 320 k-points) on 16 vCPUs (AMD EPYC), summing to 96 s.", "BoltzTraP2, band interpolation and Boltzmann transport (40 atoms, 4 bands, 594 irreducible k-points): 7 s on 4 vCPUs (Intel Xeon).", "Together these used 26 vCPU-minutes."]}}